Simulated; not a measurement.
{"formula": "Ca2ZnGe3", "space_group": "P6_3/mmc", "property": "orbital make-up of the electronic states", "method": {"name": "r²SCAN, with Löwdin's projections of the states", "program": "our DFT code", "known_error": "In our tests on 61 crystals, our DFT code and VASP agreed within 0.05 eV on a centre and 1 point on a share nine times in ten, but another choice of orbitals often changes a share by 10 to 60% of itself, and typically moves a centre by 0.1 eV, or by 0.3 for an early metal's d and 0.7 for a metal's p."}, "notes": ["Our DFT code projects the states on free atoms' orbitals, made orthogonal by Löwdin's method, and our own script averages over energy, so counts and shares are approximate.", "A shell's centre is the mean energy of the middle 80% of its filled states, over all its element's atoms, and its marks are the means around their 10% and 90% points. Its count includes its share of the bonds, so a formally empty shell has one too.", "In our tests against measurement (in arXiv:1505.05245 and arXiv:2007.11150), r²SCAN put the d states of Zn and Cd 1.6 to 3.2 eV too high.", "Energies are from the Fermi level, and states are counted down to −17 eV. A shell may have gaps between its marks, so its centre is a mean and needn't be a level. Weight in a distant band can pull a mark far out, and the centre too.", "Densities of states are of both spins, and are converged to about 5%, except beside narrow peaks and in dips. Those at the Fermi level are averaged over about 0.1 eV, so beside a steep edge they take in its tail.", "The rest of the states lies in shells that aren't named, such as most elements' outer s, or in no orbital, as between the atoms. Most metals' empty p shells aren't projected on, so their neighbours' counts and shares take in part of that weight.", "The empty d shell of Ca is projected on for the shares, and not for the counts.", "The d shell of Ca is wide enough to take in part of the neighbours' states, so its weight at the Fermi level can be too high."], "values": {"filled_shells": {"Zn 3d": {"electrons_per_atom": 10.0, "centre_eV": -7.92, "lower_mark_eV": -8.2, "upper_mark_eV": -7.6}, "Ge 4s": {"electrons_per_atom": 1.6, "centre_eV": -9.0, "lower_mark_eV": -11.4, "upper_mark_eV": -4.4}, "Ge 4p": {"electrons_per_atom": 3.5, "centre_eV": -3.06, "lower_mark_eV": -7.0, "upper_mark_eV": -1.2}}, "states_at_the_fermi_level_per_eV_per_atom": 0.11, "mean_states_per_eV_per_atom_in_ranges_from_the_fermi_level": {"−1.5 to 0 eV": 0.26, "−0.3 to 0 eV": 0.082, "0 to 0.3 eV": 0.16, "0 to 1.5 eV": 0.4}, "shares_at_the_fermi_level_percent": {"Ge 4p": 48, "Ca 3d": 25, "Ge 4s": 14, "the rest": 13}, "states_at_the_fermi_level_per_eV_per_atom_of_its_element": {"Ca 3d": 0.087, "Zn 3d": 0.003, "Ge 4s": 0.031, "Ge 4p": 0.11}}, "structure": {"cell": {"a": 4.174, "c": 17.697}, "sites": [["Ca", "4e", 0, 0, 0.1332], ["Zn", "2c", "1/3", "2/3", 0.25], ["Ge", "2d", "1/3", "2/3", 0.75], ["Ge", "4f", "1/3", "2/3", 0.0276]], "relaxed_in": "r²SCAN", "starting_structure": "a calculated one, made by putting other elements into a structure from the Materials Project or the Crystallography Open Database and relaxing it with the learned potential PET-OMat"}, "ground_state": {"method": "r²SCAN", "program": "our DFT code", "energy_above_hull_meV_per_atom": 17, "magnetic_order": "none"}, "notes_on_the_results": {"notes": ["Within 1.5 eV of the Fermi level the density of states, per eV and atom and averaged over about 0.1 eV, is highest (0.70) at −1.40 eV. It stays above half of that from −1.68 to −1.18 eV, which reaches beyond those 1.5 eV. Within 1.5 eV of the Fermi level it is lowest (0.079) at −0.10 eV."]}, "run_times": {"this_property": ["Our DFT code, r²SCAN single point with density of states, 2 runs (12 atoms, 300 k-points, 1,296-point k-mesh for the density of states): 17 to 19 s each on 16 vCPUs (AMD EPYC).", "Of these, the runs added for the analysis of the shells (methods run: r²SCAN) used 5.1 vCPU-minutes.", "Of these, the runs added for the analysis of the Fermi level (methods run: r²SCAN) used 4.5 vCPU-minutes.", "A calculation may also rest on runs that weren't added for it."]}}